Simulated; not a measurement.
{"film": "amorphous In–Ga–Zn oxide (In:Ga:Zn = 5:1:3)", "defect": "an oxygen vacancy", "method": "Plane-wave PAW DFT in VASP 6.6.1, with the potentials In_d, Ga_d_GW, Zn, O and H, at 450 eV, in a periodic amorphous cell of about 72 metal atoms, made self-consistent at the one k-point (¼, ¼, ¼). Each run begins with a rough one in PBEsol, which in a charged cell gives a BRMIX warning, as it starts from neutral atoms. Every run is a single point at a structure that r²SCAN relaxed in our DFT code, in a cell that a learned potential had quenched. A defect's structure is a minimum from a search about one site. It needn't be the lowest there, nor its charge the stable one. The cell has one defect for about 100 O, and a uniform background cancels any charge. Its O are matched to the perfect film's by the least movement, which also names any vacant site, and a distance from the defect is from the nearest of that site and its H. The O K edge is the absorption of X-rays by one O's 1s electron, in the dipole approximation, as the mean of three polarisations. The cell is made self-consistent, without spin, with a whole 1s electron or half of one taken from that O and from the cell, in the meta-GGA r²SCAN or LAK. With that density held, the empty levels are found at four special k-points. A line's energy is its level, plus the cost in total energy of the whole hole in the same functional, plus one constant for each method, which puts crystalline ZnO's highest peak at 537.6 eV, the median of seven published spectra, which span 1.1 eV. Lines are Gaussians, 1 eV wide at half height, and there are no vibrations or excitations of a second electron. Everything is for 528 to 548 eV. The edge is where the cross-section first reaches 0.25 Mb, the mean energy is weighted by it, and a peak is a maximum that stands out by 3% of the highest. An initial-state shift is the depth of r²SCAN's 1s level with no hole, less the mean in the perfect cell. For that, the levels of the half of the atoms that lie furthest from the defect are aligned with the perfect cell's. The O is the hydroxyl's, or at a vacancy the one within 4 Å whose level the vacancy changes most, up or down. It's compared with the O at the same site of the perfect film. A film's spectrum would be the mean over all its O. The initial-state shifts aren't corrected for the charged defect's periodic images or background. In, Ga and Zn count as bonded to O within 2.65, 2.35 and 2.5 Å, and to H within 2.45, 2.2 and 2.25, and H to O within 1.3.", "film's_making": "The film is modelled by 6 cubic, periodic and stoichiometric cells of 168 atoms, with no surface and no hydrogen of their own. A learned potential cooled each from a melt, at 10 K/ps from 1,900 to 700 K, at no pressure. 2 more of this film's cells were dropped for beginning to crystallise. r²SCAN relaxed the cells to zero pressure, though a cube keeps a shear stress of about 1 GPa, and aged them: it put a vacancy (neutral, and +2) or a proton at each O, or a hydride beside each metal atom, relaxed, undid that and relaxed again, and kept any form that was over 0.04 eV lower with no O–O or metal–metal bond. A wider search can still find lower ones. A sputtered or ALD film isn't made so, and its structure may differ.", "known_errors": "At three sites in r²SCAN with a whole hole, a 3×3×3 mesh in place of the four k-points changed the cross-section by 1% on average, and moved the edge and peaks by at most 0.1 eV, though a faint peak can come or go. No larger cell was tried, and no second code has repeated a spectrum.", "lab_check": "Six measured peaks of crystalline β-Ga₂O₃, In₂O₃ and Mg(OH)₂ were compared with our nearest ones. On the scale that we had fixed beforehand, from the highest peaks of ZnO and MgO, r²SCAN's with a whole hole were 1.0 eV off on average, or 30% of the peaks' spacing, which misses our bar of 15%. That matched different peaks of MgO, so after seeing the spectra we set the scale here on ZnO alone. On it the miss is 0.5 eV (15%) with a whole hole in either functional, which is no fresh test. Half a hole does as well on the oxides, but gives no separate first peak in the hydroxide. The heights weren't checked, and we found no measured spectrum of a film like these or of a defect.", "series": "O K edges: oxygen vacancies in amorphous In–Ga–Zn oxide (In:Ga:Zn = 5:1:3)", "cell": {"name": "cell 6, site 78", "atoms_with_no_defect": "In40 Ga8 Zn24 O96", "side_Å": 12.89, "film's_density_g/cm³": 6.31}, "charge": "+2", "metals_about_the_vacant_site_in_the_perfect_film": "In2Zn2", "atoms_within_4_Å_of_the_defect_or_described_below,_by_their_numbers_in_this_cell,_xyz_in_Å": "the vacant site: 0.00 0.00 0.00; O 150: 0.67 -1.26 1.19; In 31: -0.29 0.90 1.85; O 117: 0.86 1.39 -1.49; Zn 61: 1.31 -0.48 -1.92; In 11: -0.27 -2.50 -0.21; O 97: -1.74 -1.53 -1.26; Zn 54: 2.23 1.60 -0.03; O 115: -2.32 0.37 1.50; O 160: 1.85 1.01 1.84; O 83: 2.78 -0.23 -0.57; Zn 51: -0.79 2.47 -1.20; Zn 67: 2.57 -0.75 1.32; O 151: -0.58 2.84 0.72; O 165: 1.28 -2.36 -1.92; In 34: -3.29 -0.26 -0.32; O 132: -2.54 1.59 -1.49; O 99: -0.64 -0.60 3.60; In 7: 0.41 -2.36 3.04; O 143: -0.92 -3.37 1.73", "about_this_form": ["A wider search in r²SCAN has since found a lower form at this site and charge.", "The film doesn't go back once this defect is undone, so its changes include a lasting rearrangement."], "O": "atom 165", "is": "the most changed O within 4 Å", "neighbours_(and_how_many_O_each_metal_has)": "Zn at 1.89 Å (4 O), Zn at 2.01 Å (4 O), Zn at 2.02 Å (4 O), In at 2.31 Å (5 O)", "from_the_defect_Å": 3.3, "in_the_perfect_film": "Zn at 1.90 Å (4 O), Zn at 1.94 Å (4 O), Zn at 1.95 Å (4 O), In at 2.64 Å (6 O)", "moved_from_there_Å": 0.35, "initial-state_shift_in_r²SCAN_eV": -0.19, "of_which_the_change_from_the_perfect_film_eV": 0.37, "absorption_in_the_perfect_film": {"cross-section_in_Mb_at_every_0.5_eV_from_528_eV": {"r²SCAN, whole hole": "0.00 0.00 0.00 0.00 0.01 0.04 0.09 0.17 0.31 0.53 0.85 1.12 1.03 0.85 0.71 0.70 0.78 0.86 0.82 0.66 0.54 0.52 0.53 0.49 0.43 0.41 0.43 0.45 0.44 0.43 0.40 0.36 0.35 0.35 0.37 0.42 0.42 0.40 0.40 0.40 0.40", "r²SCAN, half a hole": "0.00 0.00 0.00 0.02 0.05 0.08 0.12 0.19 0.30 0.48 0.79 0.99 0.96 0.85 0.87 0.99 1.03 1.05 0.95 0.78 0.71 0.71 0.67 0.58 0.53 0.54 0.56 0.55 0.54 0.50 0.45 0.42 0.40 0.40 0.47 0.49 0.46 0.46 0.45 0.44 0.46", "LAK, whole hole": "0.00 0.00 0.00 0.00 0.02 0.05 0.10 0.19 0.34 0.57 0.90 1.12 1.00 0.81 0.67 0.66 0.73 0.82 0.78 0.63 0.52 0.51 0.52 0.48 0.42 0.39 0.41 0.43 0.42 0.41 0.38 0.34 0.34 0.34 0.36 0.41 0.41 0.38 0.39 0.39 0.39"}, "peaks_in_eV_(and_Mb)": {"r²SCAN, whole hole": "533.6 (1.13), 536.6 (0.87), 541.4 (0.45)", "r²SCAN, half a hole": "533.6 (1.00), 536.4 (1.05), 545.3 (0.49)", "LAK, whole hole": "533.5 (1.12), 536.6 (0.83), 541.4 (0.43), 545.7 (0.42)"}, "edge_eV": {"r²SCAN, whole hole": 531.83, "r²SCAN, half a hole": 531.8, "LAK, whole hole": 531.75}, "mean_energy_eV": {"r²SCAN, whole hole": 538.5, "r²SCAN, half a hole": 538.67, "LAK, whole hole": 538.42}}, "absorption_with_the_defect": {"cross-section_in_Mb_at_every_0.5_eV_from_528_eV": {"r²SCAN, whole hole": "0.00 0.00 0.00 0.00 0.01 0.04 0.09 0.20 0.38 0.62 0.90 1.15 1.12 0.79 0.52 0.49 0.57 0.75 0.86 0.73 0.61 0.53 0.49 0.51 0.52 0.52 0.53 0.56 0.54 0.50 0.51 0.51 0.47 0.42 0.36 0.32 0.33 0.37 0.38 0.36 0.35", "r²SCAN, half a hole": "0.00 0.00 0.00 0.01 0.04 0.08 0.14 0.23 0.34 0.52 0.86 1.20 1.21 0.90 0.68 0.63 0.70 0.88 0.91 0.86 0.78 0.66 0.63 0.63 0.62 0.63 0.67 0.66 0.60 0.60 0.62 0.60 0.56 0.49 0.42 0.40 0.43 0.45 0.43 0.41 0.41", "LAK, whole hole": "0.00 0.00 0.00 0.00 0.01 0.04 0.11 0.23 0.45 0.71 0.98 1.13 0.98 0.64 0.47 0.48 0.57 0.76 0.83 0.68 0.57 0.49 0.47 0.50 0.51 0.51 0.52 0.54 0.51 0.47 0.48 0.48 0.45 0.39 0.33 0.31 0.33 0.37 0.38 0.36 0.35"}, "peaks_in_eV_(and_Mb)": {"r²SCAN, whole hole": "533.7 (1.18), 536.9 (0.87), 541.6 (0.56)", "r²SCAN, half a hole": "533.7 (1.26), 536.8 (0.92), 541.2 (0.67), 546.4 (0.45)", "LAK, whole hole": "533.5 (1.13), 536.8 (0.84), 541.5 (0.54)"}, "edge_eV": {"r²SCAN, whole hole": 531.68, "r²SCAN, half a hole": 531.6, "LAK, whole hole": 531.55}, "mean_energy_eV": {"r²SCAN, whole hole": 538.58, "r²SCAN, half a hole": 538.77, "LAK, whole hole": 538.5}}, "change_from_the_perfect_film_eV": {"edge": {"r²SCAN, whole hole": -0.15, "r²SCAN, half a hole": -0.2, "LAK, whole hole": -0.2}, "mean energy": {"r²SCAN, whole hole": 0.08, "r²SCAN, half a hole": 0.1, "LAK, whole hole": 0.08}}, "run_times": ["r²SCAN ground state, with core levels and field gradients, in VASP, 2 runs (167 to 168 atoms): 617 to 766 s each on 16 vCPUs (AMD EPYC).", "r²SCAN single point with a core hole, and its absorption at that density, in VASP, 2 runs (167 to 168 atoms): 2,026 to 2,259 s each on 16 vCPUs (Intel Xeon).", "r²SCAN single point with half a core hole, and its absorption at that density, in VASP, 2 runs (167 to 168 atoms): 1,923 to 3,224 s each on 16 vCPUs (AMD EPYC).", "LAK single point with a core hole, and its absorption at that density, in VASP, 2 runs (167 to 168 atoms): 2,487 to 2,495 s each on 16 vCPUs (AMD EPYC).", "LAK ground state, with core levels and field gradients, in VASP, 2 runs (167 to 168 atoms): 776 to 1,006 s each on 16 vCPUs (AMD EPYC)."]}